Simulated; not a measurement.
{"formula": "TiCrB2", "space_group": "Amm2", "property": "plasma frequency and Fermi velocity", "method": {"name": "r²SCAN", "program": "The DFT code and BoltzTraP2 26.3.1", "known_error": "In our tests on 28 metals, its plasma frequencies missed the measured ones by 13% in the median and were mostly too high, most of all in the magnets Fe and FeSn, at 1.7 and 2.6 times the measured."}, "notes": ["BoltzTraP2 interpolated the bands from 840 irreducible k-points. The sums over the Fermi surface are at 300 K, without spin–orbit coupling. The plasma frequency is Drude's, unscreened. All electrons are taken to have one mean free path λ, which isn't calculated. Correlations that make electrons heavier are left out.", "The remaining notes are on the crystal's structure and ground state.", "r²SCAN puts the magnetic metals Cr, Fe and Co too low in energy beside many of their compounds, so one that has been made can seem unstable, most of all where that element is among its competing phases."], "structure": {"cell": {"a": 2.985, "b": 3.035, "c": 8.15}, "sites": [["Ti", "2a", 0, 0, 0], ["Cr", "2b", 0.5, 0, 0.294], ["B", "2a", 0, 0, 0.7149], ["B", "2b", 0.5, 0, 0.5973]], "relaxed_in": "r²SCAN", "starting_structure": "a guess, made by putting other elements into another crystal's structure, and relaxing or resizing it with learned potentials"}, "values": {"plasma_frequency_eV": 2.34, "rms_fermi_velocity_1e5_m_per_s": 3.4, "resistivity_times_mean_free_path_1e-16_ohm_m2": 33.2, "lowest_plasma_frequency_eV": 1.92, "highest_plasma_frequency_eV": 2.57, "resistivity_times_mean_free_path_along_best_axis_1e-16_ohm_m2": 27.9, "resistivity_times_mean_free_path_along_worst_axis_1e-16_ohm_m2": 43.4}, "ground_state": {"method": "r²SCAN", "program": "dft", "energy_above_hull_meV_per_atom": 114, "magnetic_order": "none"}, "notes_on_the_results": {"notes": ["The plasma frequency is 2.57 eV along c, 2.48 along a and 1.92 along b, with a root mean square of 2.34. On their own k-mesh, these sums have 0.17 states per eV and atom at the Fermi level.", "The resistivity times λ is 27.9 × 10⁻¹⁶ Ω m² along a, 31.6 along c and 43.4 along b, with a harmonic mean of 33.2."]}, "run_times": {"this_property": ["r²SCAN single point with band energies, 3 runs (4 atoms, 1,200 k-points): from 15 s (bands at 335 k-points) to 27 s (bands at 840 k-points) on 4 vCPUs (Intel Xeon), summing to 61 s.", "BoltzTraP2, band interpolation and Boltzmann transport, 2 runs (4 atoms, 4 bands): 4 s (335 irreducible k-points) and 6 s (840 irreducible k-points) on 4 vCPUs (Intel Xeon).", "Together these used 4.7 vCPU-minutes."]}}